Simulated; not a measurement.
{"formula": "Sc2Fe3Al", "space_group": "P6_3/mmc", "property": "surface energy and work function", "of": {"face": "(0 0 0 1)", "termination": "half a plane of Al, with Sc at 0.53 Å beneath it as cut"}, "method": {"name": "r²SCAN on a slab", "program": "dft", "known_error": "In our r²SCAN tests on four faces of Fe and Ni, work functions were 0.25 to 1.0 eV too low, and Fe's mean surface energy matched measurement; other magnets' are untested."}, "notes": ["The slab was started in the crystal's magnetic order, and no other was tried at the face.", "The surface stress is rough: in our test on one face of a metal, it went from 0.8 to 1.9 N/m with the mesh and the thickness.", "The moments are sizes, for each element's outermost atoms, however deep those lie. Each is within a sphere whose radius is about 0.4 of its atom's shortest bond, so a change in that bond at the face changes the value by that alone.", "The cut leaves half of one plane on each side, and a face that ends in a whole plane can have very different values.", "The cut breaks 26.7 Sc–Fe (2.93 Å), 13.4 Fe–Al (2.55 Å), 13.4 Sc–Al (2.99 Å) and 13.4 Sc–Sc (3.12 Å) bonds per nm², for the two new faces together.", "The slab is bare and stoichiometric. A learned potential (PET-OMat) chose its cut and starting positions, from which r²SCAN relaxed it. A reconstruction may have been missed, and no other thickness was tried.", "The remaining notes are on the crystal's structure and ground state.", "r²SCAN puts the magnetic metals Cr, Fe and Co too low in energy beside many of their compounds, so one that has been made can seem unstable, most of all where that element is among its competing phases.", "r²SCAN can give a metal moments that are too large, or that the real one lacks, and can choose the wrong order."], "structure": {"cell": {"a": 5.09, "c": 8.172}, "sites": [["Sc", "4f", "1/3", "2/3", 0.0647], ["Fe", "6h", 0.8267, 0.6534, 0.25], ["Al", "2a", 0, 0, 0]], "relaxed_in": "r²SCAN", "starting_structure": "a calculated one from the Alexandria database", "slab": {"atoms": 48, "thickness_A": 16.3, "surface_cell": {"a": 5.09, "b": 8.82, "gamma": 90.0}}}, "values": {"surface_energy_J_per_m2": 1.99, "work_function_eV": 3.38, "tensile_surface_stress_averaged_over_directions_N_per_m": 2.8, "outer_atoms_move_out_from_slab_middle_A": {"Al": -0.04}, "moment_within_spheres_of_topmost_atoms_μB": {"Fe": 2.56}, "their_moment_within_spheres_in_the_crystal_μB": {"Fe": 2.42}}, "ground_state": {"method": "r²SCAN", "program": "dft", "energy_above_hull_meV_per_atom": 10, "magnetic_order": "antiferromagnetic"}, "notes_on_the_results": {"notes": ["Another cut of this face gives 1.99 J/m², as the mean of its two sides."]}, "run_times": {"this_property": ["The learned potential PET-OMat, first guess at the structure, which DFT may not use (12 atoms): 11 s on 4 vCPUs (Intel Xeon).", "The learned potential PET-OMat, screening and relaxations of candidate slabs, 3 runs (at most 96 atoms): from 54 s (1 face) to 4.6 min (12 faces) on 16 vCPUs, summing to 7.1 min.", "r²SCAN relaxation in a fixed cell, 4 runs (spin-polarised, cell with vacuum): from 1.9 min (36 atoms, 40 k-points, 5 steps) to 5.2 min (48 atoms, 40 k-points, 6 steps) on 16 vCPUs, summing to 16 min.", "r²SCAN relaxation in a fixed cell (24 atoms, 64 k-points, spin-polarised, cell with vacuum, 5 steps): 2.8 min on 4 vCPUs (Intel Xeon Platinum 8488C).", "r²SCAN single point, 3 runs (spin-polarised): from 1.7 min (36 atoms, 77 k-points, cell with vacuum) to 3.1 min (36 atoms, 66 k-points, cell with vacuum) on 16 vCPUs (AMD EPYC), summing to 6.6 min.", "r²SCAN single point, 4 runs (spin-polarised): from 77 s (12 atoms, 968 k-points) to 13 min (24 atoms, 616 k-points) on 4 vCPUs, summing to 23 min.", "r²SCAN single point, 3 runs (spin-polarised): from 9 s (48 atoms, 77 k-points, cell with vacuum) to 20 s (72 atoms, 36 k-points, cell with vacuum) on one H100 GPU, summing to 43 s.", "Together these used 9.6 vCPU-hours and 43 s of an H100.", "These runs were for 5 cuts of its faces together."]}}